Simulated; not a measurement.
{"formula": "Cd7ZnTe8", "space_group": "F-43m", "property": "barrier to an atom's migration", "of": {"atom": "Te", "mechanism": "interstitial", "path": "the easiest"}, "method": {"name": "HSE06 in a supercell, on paths from nudged elastic bands in the learned potential PET-MAD", "program": "The DFT code, with UPET 0.3.1 and ASE 3.30 for the paths", "known_error": "In our tests on 21 barriers of charged defects in insulators, nearly all of them vacancies, HSE06 missed the measured one by 0.16 eV on average and was too low in 17, where r²SCAN missed by 0.13 eV; none of those defects was neutral."}, "notes": ["The barrier is the least energy, above the lowest form of one isolated interstitial, at which the hops that were found join into an endless path. The energy to make the interstitial, its binding to other defects, and zero-point motion are left out.", "The supercell has 64 atoms and repeats every 12.9 Å, with the crystal's lattice held. The supercell is neutral, but its interstitial may pass charge to the crystal's bands, and a real one may be charged. The lattice is r²SCAN+rVV10's, and HSE06's own could give another barrier. Nothing is added to HSE06 for the dispersion forces that the ground state's method has.", "The potential's own values, the hops' lengths and the size corrections come from structures that the learned potential PET-MAD relaxed and DFT didn't. The potential was trained on r²SCAN.", "Each energy has its own size correction, for the strain between the defect and its periodic copies, which the potential finds in a cell of 256 atoms.", "HSE06 samples the supercell's whole zone with one special k-point.", "For such a defect a potential can be much farther from DFT than for a simple ion in a salt.", "An element's sites are numbered in the order in which the structure lists them.", "Fixed settings of the search for hops, unless a run says otherwise: BFGS relaxes the defect's forms to 0.015 eV/Å or for 150 steps, whichever comes first. A band starts with 5 to 9 images between its ends, and has springs of 1 eV/Å² and the improved tangent. FIRE moves it to 0.3 eV/Å or for 25 steps, and then, with its top image climbing and looser limits for the others, to 0.04 eV/Å or for 80 steps. A band that passes a resting place is split there. A top image that hasn't settled is then moved on its own, by BFGS. A hop is given up if its ends relax to other places, if over 0.12 eV/Å is left on its top image, or if an atom jumps over 2.2 Å between images. In a larger cell BFGS relaxes each form and saddle to 0.01 eV/Å or for 110 steps, with a saddle kept from moving along its band. Any band still running 120 minutes into the search is stopped, and so is any relaxation at 180 minutes.", "Fixed settings of DFT's correction of a hop: it takes up to 10 quasi-Newton steps, which start from the potential's force constants and move no atom over 0.2 Å. They end once the next is predicted to change the energy by under 0.02 eV, or 0.06 after the last that is allowed, and that change is added. A saddle whose first forces reach 0.15 eV/Å (rms) is also tested by a step off it, if any step is left. HSE06 takes its own such steps after the semilocal functional's, from that one's geometry and force constants wherever it has settled the cell.", "The values leave out spin–orbit coupling.", "The remaining notes are on the crystal's structure and ground state.", "Without spin–orbit coupling, a narrow gap in r²SCAN+rVV10 of a compound of Sb, Te, Hg or Tl can be too wide as well as too narrow.", "With spin–orbit coupling a gap in r²SCAN+rVV10 is usually too narrow, so it needn't be nearer the real one than the gap without."], "caution": "Some of these results are doubtful; see the notes after them.", "values": {"barrier_eV": 0.34, "hops_calculated_in_DFT": [{"between": "form A and form A", "atoms_move_by_Å": [2.01, 1.47, 1.47], "saddle_above_the_lowest_form_eV": 0.34}], "neighbours_of_the_atom_that_moves_farthest": {"at_the_limiting_saddle": "1 Cd at 2.66 Å and 2 Te at 2.95 Å", "nearest_other_atom_there": "Cd at 3.58 Å", "nearest_Cd_there_had_they_not_moved": "1.90 Å"}, "size_correction_in_the_barrier_eV": -0.01, "by_the_learned_potential_alone": {"barrier_eV": 0.35, "energies_along_the_limiting_hop_without_size_correction_eV": [0.0, 0.12, 0.28, 0.36, 0.3, 0.12, 0.0], "limiting_hop_bows_by_Å": 0.2}}, "structure": {"cell": {"a": 12.924}, "sites": [["Cd", "4a", 0, 0, 0], ["Cd", "24g", 0.0015, 0.25, 0.25], ["Zn", "4b", 0.5, 0.5, 0.5], ["Te", "16e", 0.3804, 0.3804, 0.3804], ["Te", "16e", 0.8749, 0.8749, 0.8749]], "relaxed_in": "r²SCAN+rVV10", "starting_structure": "an ordered model of a disordered alloy, made by putting other elements into a structure from the Materials Project or the Crystallography Open Database and relaxing it with the learned potential PET-OMat"}, "ground_state": {"method": "r²SCAN+rVV10", "program": "dft", "energy_above_hull_meV_per_atom": 7, "magnetic_order": "none"}, "notes_on_the_results": {"notes": ["As the potential relaxes it, without DFT, the interstitial can rest in several forms. Form A is a pair of Te atoms 2.79 Å apart, in place of one on a site of Te1. Form B, which is 0.30 eV higher, is a pair of Te atoms 2.71 Å apart, in place of one on a site of Te1. Form C, which is 0.42 eV higher, is a pair of Te atoms 2.79 Å apart, in place of one on a site of Te2. Form D, which is 0.45 eV higher, is a pair of Te atoms 2.78 Å apart, in place of one on a site of Te2.", "The path also needs 1 other kind of hop, with a lower saddle, which this calculation left to the potential. The path that was followed crosses the crystal along ⟨110⟩. With other hops, which only the potential followed here and puts no higher than the limiting one, a path crosses the crystal in all three directions.", "For comparison, r²SCAN+rVV10 by the DFT code puts the limiting saddle 0.34 eV above the same form of the interstitial, with the same correction for the cell's size, where HSE06 has 0.34. The semilocal functional's forces were already small for the interstitial and the saddle, which it left as the potential had relaxed them.", "The interstitial and the saddle were both started with a spin, and ended with none.", "On the interstitial as the potential had relaxed it, HSE06 found forces of 0.06 eV/Å (rms), and took 1 step, which moved atoms by up to 0.06 Å. On the saddle as the potential had relaxed it, HSE06 found forces of 0.07 eV/Å (rms), and took 1 step, which moved atoms by up to 0.08 Å.", "HSE06's barrier was sought only for the easiest path. In the semilocal functional, the easiest path takes 0.34 eV, and joining hops into one network in all three directions takes 0.34 eV, by a calculation that rests partly on structures which only the potential relaxed.", "In the supercell the potential has 0.36 eV for the saddle that limits its own easiest path, and on the same structures, with no atom moved, a second potential, PET-OMat, has 0.28 eV.", "The search follows a limited number of forms and hops, and can miss a lower path. Of 40 candidate hops, 9 were followed to a saddle, and 3 of those proved to be several hops in a row.", "The remaining notes are on the crystal's structure and ground state.", "The ground state's band edges weren't searched for again with spin–orbit coupling, so its gap with that may be too wide."]}, "run_times": {"this_property": ["HSE06 single point (16 atoms, 2×2×2 k-mesh): 15 s on 16 vCPUs (AMD EPYC).", "HSE06 single point, 4 runs (65 atoms, 1 k-point, spin-polarised): 2.6 to 3.4 min each on 32 vCPUs (AMD EPYC), summing to 13 min.", "r²SCAN+rVV10 single point (16 atoms, 2×2×2 k-mesh): 9 s on 4 vCPUs (AMD EPYC).", "r²SCAN+rVV10 single point, 2 runs (65 atoms, 1 k-point, spin-polarised): 35 s each on 16 vCPUs (AMD EPYC).", "The learned potential PET-MAD, relaxations and nudged elastic bands for an interstitial's hops (65 atoms, at least 9 paths, minima and saddles relaxed again with 257 atoms): 11 min on 16 vCPUs (Intel Xeon).", "The learned potential PET-MAD, finite-difference Hessian to precondition DFT's steps, 2 runs (65 atoms): 40 to 48 s each on 4 vCPUs (Intel Xeon).", "Together these used 10 vCPU-hours."]}}